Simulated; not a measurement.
{"series": "Pt(CH2)(CH3)(CO)2* → Pt(CH3)(CO)2* + CH2*, on the clean faces of conductors", "what_changes": "the face", "about": "These values are gathered from the members' own records, and the series may have further members that aren't given here. A pair of members is compared in the methods that have both. The methods disagree on it if two put it in opposite orders, each by more than any stated margin, and it's otherwise too close to tell if one is within that margin. Signs are counted likewise. A percentage is null where the mean size is within the margin. Agreement between methods doesn't show that they're right.", "quantities": [{"quantity": "the reaction's energy, in eV", "methods_and_checks": ["Plane-wave PAW DFT. rev-vdW-DF2 made the structures and vibrations, from starts that learned potentials proposed, and r²SCAN+rVV10, optB88-vdW and RPBE are single points on those structures. optB88-vdW is close kin to rev-vdW-DF2, so their agreement shows little, and RPBE has no dispersion, so it binds large fragments too weakly. A star marks what is adsorbed. Each fragment is alone in its cell on a clean face, where a film that grows is crowded and rough. Energies are electronic, with no zero-point energy unless they say so. Against 9 binding energies of H, O and small molecules on Ru, Rh and Ir, derived from measurements, the mean absolute error was 0.33 eV (29% of the mean size) in rev-vdW-DF2, 0.49 (43%) in r²SCAN+rVV10, 0.33 (29%) in optB88-vdW and 0.29 (25%) in RPBE. In rev-vdW-DF2, all of them were too strong. RPBE's error is mostly that of NH₃ and two alkanes, which it binds too weakly or not at all. In rev-vdW-DF2, 7 differences between them of over 0.2 eV (0.61 on average) were 25% off, and 100% had the right sign. So rev-vdW-DF2 missed our pass mark (0.2 eV and 25%, with differences under 50% off and 85% right in sign). Trends between faces are barely tested. No measured case had a halogen, a precursor or a large ligand, or was on Mo or a compound. In all 26 whole reactions that were checked against tabulated enthalpies (of metal halides, carbonyls and RuO₄), all four methods put the way from the gaseous precursor to the film too far uphill, by a mean 1.6 to 1.9 eV a molecule (47% to 57% of the mean size). Their spread doesn't show this error, and how it's shared among the steps is unknown."], "members": [{"member": "Pt(111)", "note": "Pt(CH2)(CH3)(CO)2* has a ligand that touches its Pt only by another atom than the usual C, which is 2.86 Å away. Pt(CH2)(CH3)(CO)2* is 0.38 eV higher in rev-vdW-DF2 in the lowest pose found with no bond past the usual limit. Pt(CH3)(CO)2* has a ligand that touches its Pt only by another atom than the usual C, which is 2.75 Å away.", "rev-vdW-DF2": 0.14, "r²SCAN+rVV10": 0.12, "optB88-vdW": 0.16, "RPBE": 0.16}, {"member": "PtSi(011)", "rev-vdW-DF2": 0.31, "r²SCAN+rVV10": 0.32, "optB88-vdW": 0.34, "RPBE": 0.23}], "agreement": {"margin": 0.05, "all methods but RPBE": {"on_each_member's_sign": {"agree": 2, "disagree": 0}, "on_each_pair's_order": {"agree": 1, "disagree": 0}}, "all methods": {"on_each_member's_sign": {"agree": 2, "disagree": 0}, "on_each_pair's_order": {"agree": 1, "disagree": 0}}, "r²SCAN+rVV10 against rev-vdW-DF2": {"on_each_member's_sign": {"agree": 2, "disagree": 0}, "on_each_pair's_order": {"agree": 1, "disagree": 0}, "mean_difference": -0.005, "mean_absolute_difference_as_percent_of_the_mean_size": 6.7, "mean_absolute_difference_in_changes_between_members_as_percent_of_their_mean_size": 17.6}, "optB88-vdW against rev-vdW-DF2": {"on_each_member's_sign": {"agree": 2, "disagree": 0}, "on_each_pair's_order": {"agree": 1, "disagree": 0}, "mean_difference": 0.025, "mean_absolute_difference_as_percent_of_the_mean_size": 11.1, "mean_absolute_difference_in_changes_between_members_as_percent_of_their_mean_size": 5.9}, "RPBE against rev-vdW-DF2": {"on_each_member's_sign": {"agree": 2, "disagree": 0}, "on_each_pair's_order": {"agree": 1, "disagree": 0}, "mean_difference": -0.03, "mean_absolute_difference_as_percent_of_the_mean_size": 22.2, "mean_absolute_difference_in_changes_between_members_as_percent_of_their_mean_size": 58.8}}}, {"quantity": "the barrier, as the rise from the reactants to the highest of them, the top and the products, in eV", "methods_and_checks": ["Plane-wave PAW DFT. rev-vdW-DF2 made the structures and vibrations, from starts that learned potentials proposed, and r²SCAN+rVV10, optB88-vdW and RPBE are single points on those structures. optB88-vdW is close kin to rev-vdW-DF2, so their agreement shows little, and RPBE has no dispersion, so it binds large fragments too weakly. A star marks what is adsorbed. Each fragment is alone in its cell on a clean face, where a film that grows is crowded and rough. Energies are electronic, with no zero-point energy unless they say so. Against 15 barriers of small molecules on Ru, Rh, Ir and NiAl, derived from measurements (three are those of functionals that match molecular beams, one of them RPBE), the mean absolute error was 0.41 eV (46% of the mean size) in rev-vdW-DF2, 0.50 (55%) in r²SCAN+rVV10, 0.35 (39%) in optB88-vdW and 0.16 (18%) in RPBE. On average rev-vdW-DF2 put the 7 from the gas 0.56 eV (77%) too low, the 5 splittings on the surface 0.29 eV (31%) too low and the 3 recombinations 0.28 eV (22%) too high. In rev-vdW-DF2, 29 differences between them of over 0.2 eV (0.87 on average) were 58% off, and 86% had the right sign. So rev-vdW-DF2 missed our pass mark (0.2 eV and 25%, with differences under 50% off and 85% right in sign). RPBE met it. Trends between faces are barely tested. No measured case had a halogen, a precursor or a large ligand, or was on Mo or a silicide. In all 26 whole reactions that were checked against tabulated enthalpies (of metal halides, carbonyls and RuO₄), all four methods put the way from the gaseous precursor to the film too far uphill, by a mean 1.6 to 1.9 eV a molecule (47% to 57% of the mean size). Their spread doesn't show this error, and how it's shared among the steps is unknown."], "members": [{"member": "Pt(111)", "note": "Pt(CH2)(CH3)(CO)2* has a ligand that touches its Pt only by another atom than the usual C, which is 2.86 Å away. Pt(CH2)(CH3)(CO)2* is 0.38 eV higher in rev-vdW-DF2 in the lowest pose found with no bond past the usual limit. Pt(CH3)(CO)2* has a ligand that touches its Pt only by another atom than the usual C, which is 2.75 Å away. ", "rev-vdW-DF2": 0.68, "r²SCAN+rVV10": 0.8, "optB88-vdW": 0.63, "RPBE": 0.72}, {"member": "PtSi(011)", "rev-vdW-DF2": 0.68, "r²SCAN+rVV10": 0.69, "optB88-vdW": 0.61, "RPBE": 0.45}], "agreement": {"margin": 0.05, "all methods but RPBE": {"on_each_member's_sign": {"agree": 2, "disagree": 0}, "on_each_pair's_order": {"agree": 0, "disagree": 0, "too_close_to_tell": 1}}, "all methods": {"on_each_member's_sign": {"agree": 2, "disagree": 0}, "on_each_pair's_order": {"agree": 0, "disagree": 0, "too_close_to_tell": 1}}, "r²SCAN+rVV10 against rev-vdW-DF2": {"on_each_member's_sign": {"agree": 2, "disagree": 0}, "on_each_pair's_order": {"agree": 0, "disagree": 0, "too_close_to_tell": 1}, "mean_difference": 0.065, "mean_absolute_difference_as_percent_of_the_mean_size": 9.6, "mean_absolute_difference_in_changes_between_members_as_percent_of_their_mean_size": null}, "optB88-vdW against rev-vdW-DF2": {"on_each_member's_sign": {"agree": 2, "disagree": 0}, "on_each_pair's_order": {"agree": 0, "disagree": 0, "too_close_to_tell": 1}, "mean_difference": -0.06, "mean_absolute_difference_as_percent_of_the_mean_size": 8.8, "mean_absolute_difference_in_changes_between_members_as_percent_of_their_mean_size": null}, "RPBE against rev-vdW-DF2": {"on_each_member's_sign": {"agree": 2, "disagree": 0}, "on_each_pair's_order": {"agree": 0, "disagree": 0, "too_close_to_tell": 1}, "mean_difference": -0.095, "mean_absolute_difference_as_percent_of_the_mean_size": 19.9, "mean_absolute_difference_in_changes_between_members_as_percent_of_their_mean_size": null}}}]}